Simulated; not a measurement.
{"formula": "CH2ClI", "space_group": "Pna2_1", "property": "Bader charges", "method": {"name": "r²SCAN+rVV10, with Bader's analysis of the density", "program": "our DFT code", "known_error": "In our tests on over 100 crystals, our DFT code's and VASP's mean charges of an element differed by 0.01 e in the median, and by about 0.3 e at most, in perchlorates, where our DFT code's match a calculation with all the electrons."}, "notes": ["A Bader charge is not an oxidation state: in a salt it's usually smaller, and in an alloy it also counts how the atoms share the space.", "Our own script averages the atoms' charges, and gives any maximum of the density on a bond between two like atoms of a non-metal or metalloid to those atoms.", "The values leave out spin–orbit coupling.", "The remaining notes are on the crystal's structure and ground state.", "In a crystal of molecules, the gap in r²SCAN+rVV10 was typically 35 to 45% narrower than by G₀W₀ in our tests.", "With spin–orbit coupling a gap in r²SCAN+rVV10 is usually too narrow, so it needn't be nearer the real one than the gap without."], "structure": {"cell": {"a": 7.642, "b": 4.859, "c": 20.808}, "sites": [["C", "4a", 0.0592, -0.0008, 0], ["C", "4a", 0.2282, 0.0105, 0.1918], ["H", "4a", 0.0499, 0.1948, 0.0249], ["H", "4a", 0.1019, 0.0654, 0.2118], ["H", "4a", 0.1898, 0.9575, 0.9821], ["H", "4a", 0.2254, 0.8181, 0.1655], ["I", "4a", 0.1097, 0.9784, 0.4172], ["I", "4a", 0.0999, 0.4482, 0.7726], ["Cl", "4a", -0.0009, 0.7319, 0.0535], ["Cl", "4a", 0.2028, 0.7766, 0.6398]], "relaxed_in": "r²SCAN+rVV10", "starting_structure": "a measured one from the Crystallography Open Database"}, "values": {"mean_charges_e": {"C": -0.08, "H": 0.13, "I": 0.07, "Cl": -0.25}, "mean_basin_volumes_Å3": {"C": 10.0, "H": 5.4, "I": 47.2, "Cl": 28.1}}, "ground_state": {"method": "r²SCAN+rVV10", "program": "our DFT code", "energy_above_hull_meV_per_atom": 185, "magnetic_order": "none"}, "notes_on_the_results": {"notes": ["The remaining notes are on the crystal's structure and ground state.", "Its volume ends 7% smaller than in the measured structure from which it began. The calculation leaves out thermal and zero-point expansion."]}, "run_times": {"this_property": ["Our DFT code, r²SCAN+rVV10 single point with Bader charges (40 atoms, 48 k-points): 44 s on 16 vCPUs (Intel Xeon)."]}}